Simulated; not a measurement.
{"formula": "MgTaF6", "space_group": "P-1", "property": "refractive index and optical absorption", "method": {"name": "r²SCAN by independent particles, moved to HSE06's gap, without excitons, local fields, phonons or spin–orbit coupling", "program": "dft", "known_error": "We have no test on magnets, and in our tests on 54 other crystals with direct gaps over 1.2 eV, it missed the refractive index measured below the gap by 3% on average."}, "notes": ["Spin–orbit coupling, which is left out, may change the gap and this spectrum.", "The onsets share the error of HSE06's gap. In our one test on a magnet of a 4d or 5d metal HSE06's gap was about 2 eV wider than the measured one, and in 44 magnetic insulators of 3d metals it missed by 0.7 eV on average.", "Coordinates of k are in the reciprocal axes of the conventional cell.", "The remaining notes are on the crystal's structure and ground state.", "The magnetic orders were compared without spin–orbit coupling, which is strong on Ta, and can change which is lowest.", "r²SCAN can choose the wrong magnetic order, or give one to a crystal that really has none."], "caution": "Some of these results are doubtful; see the notes after them.", "values": {"refractive_index_at_long_wavelengths": 1.47, "electronic_permittivity": 2.17, "refractive_index_at_589_nm": 1.49, "refractive_index_at_589_nm_by_polarisation": {"at 25° from b": 1.49, "nearly perpendicular to the ab plane": 1.49, "at 5° from a": 1.5}, "birefringence_at_long_wavelengths": 0.009, "birefringence_at_589_nm": 0.013, "abbe_number": null, "onset_of_direct_absorption_at_1_per_μm_eV": 2.4, "onset_above_band_gap_eV": 0.08, "onset_of_direct_absorption_at_10_per_μm_eV": 8.68, "direct_absorption_at_589_nm_per_μm": 0, "efficiency_of_an_ideal_solar_cell_0.5_μm_thick_by_direct_absorption_percent": 3.0}, "structure": {"cell": {"a": 5.106, "b": 5.22, "c": 5.328, "alpha": 65.07, "beta": 66.1, "gamma": 64.24}, "sites": [["Mg", "1a", 0, 0, 0], ["Ta", "1h", 0.5, 0.5, 0.5], ["F", "2i", 0.1674, 0.3322, 0.7555], ["F", "2i", 0.257, 0.8575, 0.2579], ["F", "2i", 0.3267, 0.7474, 0.7621]], "relaxed_in": "r²SCAN", "starting_structure": "a calculated one from the Alexandria database"}, "ground_state": {"method": "r²SCAN", "program": "dft", "energy_above_hull_meV_per_atom": 72, "magnetic_order": "ferromagnetic", "kind_of_order_is_decided_in_this_method": false}, "notes_on_the_results": {"notes": ["Every transition is moved up by 1.31 eV, which makes the least direct gap 2.39 eV, as in HSE06. The band gap in HSE06 is 2.32 eV, and without phonons nothing is absorbed between the two.", "The transition across r²SCAN's least direct gap, at the zone-boundary point k = (0, 0, 0.5), is forbidden or nearly so: its Kane energy 2|p|²/m is under 0.01 eV. No transition at that point up to 3.0 eV higher has a mean Kane energy of 1 eV.", "The polarisations' onsets lie close together: their spread, from where one reaches 1 per μm to where all do, is 0.02 eV.", "The mean index doesn't rise from 656 nm to 486, where it is 1.49 and 1.43, so it has no Abbe number.", "Sunlight (AM1.5G) offers 8.7 mA/cm² above the band gap of 2.32 eV, of which a film 500 nm thick on a mirror, with no reflection at its front, absorbs 1.7 by direct transitions. With only the radiative loss of a perfect absorber with that gap, a film's efficiency would be 3.0%. That is as uncertain as the absorption near the edge.", "The shift exceeds the gap that it corrects, so the strength of the absorption near the edge is uncertain. Where that absorption is strong, the index is uncertain too, even at long wavelengths. In a magnet one shift for all transitions is crude, and those within an ion's own shell, which colour many such crystals, are missing.", "The remaining notes are on the crystal's structure and ground state.", "The magnetic order is undecided, since the lowest states are too close to rank with confidence.", "The gap depends on the order: in r²SCAN and on the same k-points, another state, with opposed spins and no net moment, has a gap that is 0.09 eV wider.", "Without a U, the gap in r²SCAN of a compound with moments on an open d shell can be several times too narrow."]}, "run_times": {"this_property": ["HSE06 single point with band energies (8 atoms, 4×4×4 k-mesh, bands at 1 k-point, spin-polarised): 21 s on 16 vCPUs (AMD EPYC).", "r²SCAN single point with independent-particle optics (8 atoms, 384 k-points, 192-point k-mesh for the optics, 63 bands, k·p interpolation between the k-points, spin-polarised): 30 s on 16 vCPUs (AMD EPYC).", "r²SCAN single point with independent-particle optics (8 atoms, 384 k-points, 1 k-point for the optics, 16 empty bands, spin-polarised): 35 s on 16 vCPUs (AMD EPYC).", "Together these used 23 vCPU-minutes."]}}